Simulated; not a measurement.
{"formula": "SrCr2(SeO3)4", "space_group": "P2/m", "property": "altermagnetism and spin splitting", "method": {"name": "r²SCAN+U (U = 1 eV on Cr)", "program": "dft", "known_error": "Its classing of a given order agreed with a second analysis for all 137 antiferromagnets in our tests, so it is as sure as the calculated order and structure."}, "notes": ["These values belong to the calculated collinear order, which may well not be the real one, and another order would have others.", "The remaining notes are on the crystal's structure and ground state.", "In our tests on oxides, the gap in r²SCAN with a U missed measured ones by 0.5 eV on average, and was about as often too wide as too narrow.", "r²SCAN+U can choose the wrong magnetic order, or give one to a crystal that really has none."], "caution": "The crystal's structure or ground state is in some doubt; see the notes after the results.", "structure": {"cell": {"a": 7.035, "b": 5.348, "c": 7.095, "beta": 91.46}, "sites": [["Sr", "1a", 0, 0, 0], ["Cr", "1c", 0, 0, 0.5], ["Cr", "1e", 0.5, 0.5, 0], ["Se", "2m", 0.4139, 0, 0.7778], ["Se", "2n", 0.2095, 0.5, 0.3951], ["O", "2m", 0.2705, 0, 0.5836], ["O", "2n", 0.4002, 0.5, 0.2577], ["O", "4o", 0.0726, 0.2555, 0.3087], ["O", "4o", 0.3184, 0.236, 0.912]], "relaxed_in": "r²SCAN+U (U = 1 eV on Cr)", "starting_structure": "a guess, made by putting other elements into another crystal's structure, and relaxing or resizing it with learned potentials"}, "values": {"is_altermagnet": false, "largest_spin_moment_within_a_sphere_μB": 2.43}, "ground_state": {"method": "r²SCAN+U", "program": "dft", "energy_above_hull_meV_per_atom": 0, "magnetic_order": "antiferromagnetic"}, "notes_on_the_results": {"notes": ["In the calculated order, spins are opposed in all of the Cr1–Cr1 pairs at 5.35 Å and in all of the Cr2–Cr2 pairs at 5.35 Å. An element's sites are numbered as they come in the structure. The real crystal's pattern can be another.", "It isn't an altermagnet, since a translation takes one spin's atoms to the other's, which makes the two spins' bands the same at every k-point. None of the orders that were searched is one.", "The remaining notes are on the crystal's structure and ground state.", "In rougher runs, whose k-points may differ, another magnetic order lies only 1.8 meV per Cr above the one that is given, and has a gap in r²SCAN+U that is about 0.4 eV narrower."]}}